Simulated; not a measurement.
{"formula": "Sr2Pd6GaGe", "space_group": "C2/m", "property": "Bader charges", "method": {"name": "r²SCAN, with Bader's analysis of the density", "program": "our DFT code", "known_error": "In our tests on over 100 crystals, our DFT code's and VASP's mean charges of an element differed by 0.01 e in the median, and by about 0.3 e at most, in perchlorates, where our DFT code's match a calculation with all the electrons."}, "notes": ["Sites are numbered by element in the order of the structure's list, and are given only where an element's atoms differ by 0.05 e or more.", "A Bader charge is not an oxidation state: in a salt it's usually smaller, and in an alloy it also counts how the atoms share the space.", "Our own script averages the atoms' charges, and gives any maximum of the density on a bond between two like atoms of a non-metal or metalloid to those atoms.", "Electrons between the atoms, as in an electride, count as an atom's unless the density has a maximum there."], "values": {"mean_charges_e": {"Sr": 1.44, "Pd": -0.57, "Ga": 0.34, "Ge": 0.2}, "charges_of_unlike_sites_e": {"Pd1": -0.49, "Pd2": -0.61}, "mean_basin_volumes_Å3": {"Sr": 19.4, "Pd": 22.6, "Ga": 16.0, "Ge": 17.1}}, "structure": {"cell": {"a": 12.088, "b": 5.624, "c": 8.194, "beta": 131.75}, "sites": [["Sr", "4i", 0.2534, 0, 0.7942], ["Pd", "4i", 0.2491, 0, 0.3814], ["Pd", "8j", 0.0158, 0.2468, 0.271], ["Ga", "2a", 0, 0, 0], ["Ge", "2d", 0, 0.5, 0.5]], "relaxed_in": "r²SCAN", "starting_structure": "a calculated one from the Alexandria database"}, "ground_state": {"method": "r²SCAN", "program": "our DFT code", "energy_above_hull_meV_per_atom": 64, "magnetic_order": "none"}, "run_times": {"this_property": ["Our DFT code, r²SCAN single point with Bader charges (10 atoms, 486 k-points): 17 s on 16 vCPUs (AMD EPYC)."]}}